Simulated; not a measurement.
{"property": "energy of a planar fault", "host": "Zr", "host_structure": "hcp", "fault": "I1 stacking fault on (0 0 0 1)", "condition": "−2% of biaxial strain", "series": ["The I1 stacking fault on (0 0 0 1) in hcp Zr, by biaxial strain"], "definition": "The energy is the excess over the perfect crystal, for each unit of the fault's area. The strain lies in the fault's plane, and the crystal is free along the normal.", "method": "r²SCAN, with plane waves and PAW, in a periodic cell of 9 atoms with no vacuum, and one fault in its 24 Å. The stacking defines the structure, so none was searched for. The atoms and the cell relaxed along the normal, keeping the threefold symmetry. The plane waves faded out smoothly about a cutoff of 300 eV, with Gaussian smearing of 0.2 eV, and energies are taken to zero width. It was relaxed on 19×19×3 (generalised) k-points, and its energy is on 35×35×5 (generalised). The DFT code's search for lower electronic states ran on each final structure, and included magnetic ones. PBEsol, RPBE and LDA repeated it as single points on r²SCAN's structures, at 300, 300 and 300 eV. The structures were scaled by 0.986 for PBEsol, 1.007 for RPBE and 0.976 for LDA, which brings the pure host to that functional's own volume. There is no spin–orbit coupling, and no vibration or temperature. Neighbours are listed out to 3.89 Å, or to 1.22 times the nearest one's distance if that is more.", "known_errors": "Against measured intrinsic faults in eight fcc metals, three of them from compilations, the median error was 7% (11 mJ/m²) in r²SCAN, 9% in PBEsol and 21% in RPBE. Other stackings weren't checked, nor any hcp metal but Co. Cells half as long again moved 14 faults' energies by 1.2 mJ/m² (0.5%) on average, and at most by 9 (2.5%). A metal's expansion is an estimate, corrected by the finer mesh's stress and a guessed stiffness, and can differ by 0.05 Å from its relaxed structure's. The effect of strain or of carriers hasn't been checked against measurements.", "fault_energy_mJ_per_m2": {"r2SCAN": 175, "PBEsol": 147, "RPBE": 149, "LDA": 138}, "agreement": "The methods agree on the sign. They span 37, or 24% of their mean size.", "at_the_fault_r2SCAN": {"energy_for_each_cell_of_the_plane_meV": 95.6, "area_of_that_cell_ang2": 8.76, "on_the_coarser_mesh_mJ_per_m2": 174, "expansion_along_the_normal_ang": 0.03, "layers_by_cubic_or_hexagonal_stacking": "hhhhchhhh", "nearest_inequivalent_atoms": [{"element": "Zr", "height_ang": -5.26, "stacking": "hexagonal", "neighbours_ang": "6 Zr at 3.180, 3 Zr at 3.192, 3 Zr at 3.216"}, {"element": "Zr", "height_ang": -2.62, "stacking": "hexagonal", "neighbours_ang": "6 Zr at 3.180, 3 Zr at 3.198, 3 Zr at 3.216"}, {"element": "Zr", "height_ang": 0.0, "stacking": "cubic", "neighbours_ang": "6 Zr at 3.180, 6 Zr at 3.198"}]}, "perfect_crystal_r2SCAN": {"space_group": "P6_3/mmc (194)", "unstrained_cell_to_which_the_indices_refer": {"a_ang": 3.245, "b_ang": 3.245, "c_ang": 5.155, "alpha": 90.0, "beta": 90.0, "gamma": 120.0}, "bulk_modulus_at_fixed_shape_and_sites_GPa": 95, "stress_xx_yy_zz_GPa_tension_positive": [-3.5, -3.5, 0.0], "atoms": [{"element": "Zr", "neighbours_ang": "6 Zr at 3.180, 6 Zr at 3.198"}]}, "structure_r2SCAN": {"space_group": "R-3m (166)", "cell_ang": [[3.18, 0.0, 0.0], [1.59, 2.754, 0.0], [-1.59, 0.918, 23.6]], "atoms_ang": ["Zr 0.000 0.000 -0.012", "Zr 3.180 1.836 2.604", "Zr 1.590 2.754 5.215", "Zr 3.180 1.836 7.856", "Zr 1.590 2.754 10.475", "Zr 1.590 0.918 13.094", "Zr 1.590 2.754 15.734", "Zr 1.590 0.918 18.346", "Zr 1.590 2.754 20.962"]}, "run_times": ["r²SCAN relaxation of the perfect crystal, in the DFT code (2 atoms): 15 s on 8 vCPUs (AMD EPYC).", "r²SCAN relaxation of a fault, with single points of it and of the perfect crystal, in the DFT code (9 atoms): 260 s on 16 vCPUs (AMD EPYC 9755).", "PBEsol search for the perfect crystal's volume, in the DFT code (2 atoms): 27 s on 8 vCPUs (Intel Xeon).", "PBEsol single points on r²SCAN's structures, in the DFT code (9 atoms): 85 s on 16 vCPUs (Intel Xeon 6975P-C).", "RPBE search for the perfect crystal's volume, in the DFT code (2 atoms): 25 s on 8 vCPUs (Intel Xeon).", "RPBE single points on r²SCAN's structures, in the DFT code (9 atoms): 99 s on 16 vCPUs (AMD EPYC 9755).", "LDA search for the perfect crystal's volume, in the DFT code (2 atoms): 25 s on 8 vCPUs (Intel Xeon).", "LDA single points on r²SCAN's structures, in the DFT code (9 atoms): 85 s on 16 vCPUs (Intel Xeon 6975P-C)."]}